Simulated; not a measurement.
{"formula": "Sc3Mg2Zn2", "space_group": "C2/m", "property": "Bader charges", "method": {"name": "r²SCAN, with Bader's analysis of the density", "program": "our DFT code", "known_error": "In our tests on over 100 crystals, our DFT code's and VASP's mean charges of an element differed by 0.01 e in the median, and by about 0.3 e at most, in perchlorates, where our DFT code's match a calculation with all the electrons."}, "notes": ["Sites are numbered by element in the order of the structure's list, and are given only where an element's atoms differ by 0.05 e or more.", "A Bader charge is not an oxidation state: in a salt it's usually smaller, and in an alloy it also counts how the atoms share the space.", "Our own script averages the atoms' charges, and gives any maximum of the density on a bond between two like atoms of a non-metal or metalloid to those atoms.", "Electrons between the atoms, as in an electride, count as an atom's unless the density has a maximum there."], "values": {"mean_charges_e": {"Sc": 1.1, "Mg": 0.62, "Zn": -2.27}, "charges_of_unlike_sites_e": {"Sc1": 1.01, "Sc2": 1.15}, "mean_basin_volumes_Å3": {"Sc": 15.9, "Mg": 14.9, "Zn": 32.4}}, "structure": {"cell": {"a": 10.054, "b": 4.633, "c": 6.124, "beta": 91.94}, "sites": [["Sc", "2a", 0, 0, 0], ["Sc", "4i", 0.3841, 0, 0.3224], ["Mg", "4i", 0.3062, 0, 0.8165], ["Zn", "4i", 0.1117, 0, 0.4277]], "relaxed_in": "r²SCAN", "starting_structure": "a calculated one from the Alexandria database"}, "ground_state": {"method": "r²SCAN", "program": "our DFT code", "energy_above_hull_meV_per_atom": 64, "magnetic_order": "none"}, "run_times": {"this_property": ["Our DFT code, r²SCAN single point with Bader charges (7 atoms, 600 k-points): 39 s on 4 vCPUs (Intel Xeon)."]}}